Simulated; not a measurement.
{"formula": "W2O3(PO4)2", "space_group": "Pnma", "property": "point defect", "of": {"defect": "Mo on W's site", "site": ["W", "4c", 0.1975, 0.25, 0.597]}, "method": {"name": "HSE06 supercell at one k-point, with the atoms held where r²SCAN left them after a search in PBEsol, and corrected for its size", "program": "VASP 6.6.1, with our DFT code for the band gap and the permittivities, and pydefect 0.10.1 for the correction", "known_error": "This sort of defect wasn't checked systematically, but donors' levels deeper than 0.1 eV were 0.3 eV from measured ones on average, and anion vacancies' 0.5 eV."}, "notes": ["An electron that might trap itself beside it wasn't sought.", "The remaining notes are on the crystal's structure and ground state.", "The gap in r²SCAN is typically 20 to 30% too narrow, by our tests."], "caution": "Some of these results are doubtful; see the notes after them.", "values": {"stable_charges": null, "transition_levels": null}, "structure": {"cell": {"a": 15.841, "b": 6.256, "c": 8.019}, "sites": [["W", "4c", 0.0606, 0.25, 0.2356], ["W", "4c", 0.1975, 0.25, 0.597], ["P", "4c", 0.2449, 0.25, 0.003], ["P", "4c", 0.4153, 0.25, 0.5915], ["O", "4c", 0.1043, 0.25, 0.6985], ["O", "4c", 0.1525, 0.25, 0.0399], ["O", "4c", 0.157, 0.25, 0.376], ["O", "4c", 0.2617, 0.25, 0.8148], ["O", "4c", 0.3278, 0.25, 0.5176], ["O", "4c", 0.4813, 0.25, 0.453], ["O", "4c", 0.4881, 0.25, 0.1097], ["O", "8d", 0.0683, 0.5556, 0.206], ["O", "8d", 0.2095, 0.556, 0.5818]], "relaxed_in": "r²SCAN", "starting_structure": "a calculated one from the Materials Project"}, "ground_state": {"method": "r²SCAN", "program": "our DFT code", "energy_above_hull_meV_per_atom": 0, "magnetic_order": "none"}, "notes_on_the_results": {"notes": ["Charges from +2 to −2 were calculated, in a supercell of 120 atoms whose images lie 10.2 Å apart. There, at one mean-value k-point, away from Γ, VASP relaxed 17 defect structures with PBEsol, and then, with r²SCAN, the best at each charge that the defect held. A relaxation stops, often at its first step in the second functional, once it is predicted to gain under 4 meV more in the first or 8 meV in the second, and that gain is counted. One that runs out of steps may have up to 50 meV left. The size correction (after Kumagai and Oba) uses a static permittivity of 11.0 to 12.2 by axis. Of two sites it is on the one that is lowest at a charge of 0, by 0.02 eV in PBEsol. Its other charges were started only there, and on another site its levels may differ.", "VASP then ran HSE06 on five of the defect's structures and on the perfect cell, with the atoms held. Those are the states that were stable in r²SCAN or might become so, with any other spin that lay lowest in PBEsol but that neither of the two could hold, and the hybrid hasn't tested any other charge. The valence-band top is the perfect cell's highest level, moved by r²SCAN's step from its k-point to the true top, and the gap of 4.0 eV is HSE06's by our DFT code. These values leave out spin–orbit coupling, which hardly changes the ground state's gap.", "Its levels in HSE06 aren't settled, since not every run finished soundly.", "Counting from the valence-band top, the study from r²SCAN's energies, in the same gap, has (+1/0) at 0.89 eV; (0/−1) at 3.30 eV. That study's energy at a charge of +1 isn't plain r²SCAN's, whose self-interaction tends to spread a carrier. The trapped hole's energy is taken from its orbital, as calculated in the same structure without that carrier. Not all of that study's levels are settled.", "These further numbers aren't settled. By HSE06's own states, at +2, +1, 0 and −1, (+2/+1) lies 0.31 eV above the valence-band top, (+1/0) lies 0.31 eV above the valence-band top and (0/−1) lies 0.82 eV below the conduction-band bottom."]}, "run_times": {"this_property": ["Our DFT code, r²SCAN single point (60 atoms, 12 k-points): 30 s on 4 vCPUs (AMD EPYC).", "Our DFT code, HSE06 single point with band energies (60 atoms, 8 k-points, bands at 2 k-points): 3.2 min on 32 vCPUs (AMD EPYC).", "Our DFT code, r²SCAN single point with band energies (60 atoms, 30 k-points, bands at 4 k-points): 20 s on 16 vCPUs (AMD EPYC).", "Our DFT code, r²SCAN DFPT Γ-point phonons, permittivity and Born charges with their ground state (60 atoms, 12 k-points, further k-points of its own for the field's response): 6.3 min on 16 vCPUs (AMD EPYC).", "pydefect, finite-size charge corrections, 28 runs: 2 to 7 s each on 4 vCPUs, summing to 95 s.", "Its runs, timed or not, include those on the perfect crystal, and the semilocal search for the defect's structures."]}}